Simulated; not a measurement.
{"formula": "Rb2CuCoCl6", "space_group": "C2/m", "property": "band gap", "method": {"name": "HSE06, without phonons or spin–orbit coupling", "program": "dft", "known_error": "In our tests on 44 magnetic insulators of 3d metals, HSE06 missed the measured gap, mostly an edge of absorption, by 0.7 eV on average, and was usually too wide."}, "notes": ["The least direct gap is taken within one spin.", "HSE06's band edges were sought on its k-mesh, at points where the ground state's bands lie at or near their edges, and where its own levels pointed to a narrower gap. So a place that symmetry doesn't fix is usually taken from those bands, and is only rough.", "Coordinates of k are in the reciprocal axes of the conventional cell.", "The remaining notes are on the crystal's structure and ground state.", "r²SCAN binds monovalent Cu in halides too weakly against divalent Cu and the metal, by 0.3 to 0.5 eV for each Cu atom in our tests against measurement. So it makes the real CuCl, CuBr and CuI unstable, and halides with less Cu too stable.", "r²SCAN+U can choose the wrong magnetic order, or give one to a crystal that really has none.", "With a U, an order of the d orbitals can distort a crystal far more than it really does."], "caution": "The crystal's structure or ground state is in some doubt; see the notes after the results.", "values": {"band_gap_eV": 2.21, "gap_type": "indirect", "valence_top_at": "Γ", "conduction_bottom_at": "near k = (0.6, 0.48, −0.49)", "least_direct_gap_eV": 2.38, "least_direct_gap_at": "near k = (0.38, 0, −0.38)", "sizes_of_the_largest_moments_within_atomic_spheres_μB": {"Co": 2.62, "Cu": 0.61}}, "structure": {"cell": {"a": 12.405, "b": 6.86, "c": 6.837, "beta": 123.25}, "sites": [["Rb", "4i", 0.25, 0, 0.7499], ["Cu", "2a", 0, 0, 0], ["Co", "2d", 0, 0.5, 0.5], ["Cl", "4i", 0.2767, 0, 0.2764], ["Cl", "8j", 0.0008, 0.2376, 0.7622]], "relaxed_in": "r²SCAN+U (U = 2.3 eV on Co)", "starting_structure": "a calculated one from the Alexandria database"}, "ground_state": {"method": "r²SCAN+U", "program": "dft", "energy_above_hull_meV_per_atom": 19, "band_gap_eV": 0.72, "magnetic_order": "ferrimagnetic", "kind_of_order_is_decided_in_this_method": false}, "notes_on_the_results": {"notes": ["Both edges belong to the majority spin.", "The remaining notes are on the crystal's structure and ground state.", "The crystal's structure is within 0.1 Å of space group I4/mmm.", "The crystal's relaxation began in space group I4/mmm with 10 atoms in the primitive cell, and didn't keep that symmetry.", "The magnetic order is undecided, since the lowest states are too close to rank with confidence.", "The gap depends on the order: in r²SCAN+U and on the same k-points, another state, with opposed spins and no net moment, has a gap that is 0.29 eV wider."]}, "run_times": {"this_property": ["HSE06 single point with band energies, 2 runs (10 atoms, 3×3×3 k-mesh, spin-polarised): 25 s (bands at 1 k-point) and 59 s (bands at 9 k-points) on 16 vCPUs (Intel Xeon)."]}}